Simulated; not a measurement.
{"reaction": "GaH2Me → GaH2 + Me", "what": "Loss of Me from dihydrido(methyl)gallium as a radical, in the gas", "ligands": {"Me": "methyl"}, "about": "Each species is calculated as one uncharged molecule in vacuum, in its lowest form found, whatever its form in a real solid, liquid or vapour. Molecules are chosen to fill series, and some have never been made.", "series": ["Loss of Me from MH2Me as a radical, in the gas", "Loss of X from GaH2X as a radical, in the gas", "Loss of Me from GaMeZ2 as a radical, in the gas", "Loss of Me from GaMeₙH₃₋ₙ as a radical, in the gas"], "method": {"program": "The DFT code, in Gaussian basis sets, with all electrons and scalar relativity (X2C).", "structures": "Shapes, conformers and spins were searched with the learned potential OrbMol-v2. The lowest few of each spin were then relaxed in PBE0-D3(BJ), which also gave the harmonic vibrations. That used x2c-TZVPPall on C and H, and the energies' basis on other atoms.", "energies": "Single points on those structures, each with a search for lower electronic states, in x2c-TZVPPall (quadruple zeta from K on) with added diffuse functions, and with no counterpoise correction. Open shells are unrestricted, and so is a singlet where that lowers it. Each species has the spin that is lowest in ωB97M-V, which is the main method. ωB97M(2) is a double hybrid.", "CCSD(T)": "On restricted Hartree–Fock orbitals, in x2c-TZVPPall, plus MP2's change on going to x2c-QZVPPall with added diffuse functions. Hf to Hg instead have cc-pwCVTZ-PP and cc-pwCVQZ-PP, with core potentials. The valence is correlated, with any shells just under it, and the rest is frozen. It isn't extrapolated to a complete basis.", "thermal_terms": "An ideal gas at 1 bar, of rigid rotors with PBE0-D3(BJ)'s unscaled harmonic vibrations. The entropy of modes under about 100 cm⁻¹ is damped by Grimme's formula. Only one conformer counts, so entropies and free energies of floppy molecules are rough. All the methods share these terms, and the spin–orbit shift.", "charges_and_bond_orders": "Intrinsic charges and spin populations come from the DFT code's own form of intrinsic atomic orbitals, and bond orders are Wiberg–Mayer indices in similar orbitals.", "spin_orbit_coupling": "Only degenerate radicals' first-order lowering is counted, from their PBE0 orbitals, or for a free atom from the DFT code's built-in PBE atom."}, "check_against_measurements": "This reaction counts as unchecked, as the check had too few cases like it. On 36 measured main-group bond enthalpies (nearly all to H, halogens or alkyls, and none of them to Ga or In), ωB97M-V is off by a mean of 10 kJ/mol (3.1%), and passes the marks that were set beforehand.", "check_of_the_search": "Of 139 random reactions that were searched again, with 2.5 times the effort and other random starts, 0 of 263 species and 2 of 32 saddles came out over 4 kJ/mol lower. The largest fall in a barrier was 41 kJ/mol (13%). The reaction enthalpies moved by a mean of 0.1 kJ/mol (0.04%). That leaves out 1 whose repeat hadn't ended.", "products_less_reactants": {"enthalpy_at_298_K_kJ_per_mol": {"ωB97M-V": 317.1, "PBE0-D3(BJ)": 308.5, "r²SCAN-D4": 294.3, "ωB97M(2)": 322.0, "CCSD(T)": 319.3}, "agreement": "The 5 values agree on its sign. They span 28 kJ/mol, or 9% of ωB97M-V's.", "its_parts_kJ_per_mol": {"ωB97M-V electronic energy": 333.4, "spin–orbit shift": 0.0, "PBE0-D3(BJ) zero-point energy": -22.2, "heating to 298 K": 5.8}, "PBE0-D3(BJ)_entropy_at_298_K_J_per_mol_K": 140, "ωB97M-V_Gibbs_energy_at_1_bar_kJ_per_mol": {"298 K": 275, "500 K": 246, "700 K": 216}, "D3(BJ)_dispersion's_part_of_PBE0's_value_kJ_per_mol": 3.5}, "the_broken_bond_in_PBE0-D3(BJ)": {"ligand": "Me", "distances_Å": {"Ga–C": 1.954}, "bond_order": 0.92, "relaxed_force_constant_N_per_m": 236, "ligand's_intrinsic_charge_e": -0.3, "ligand's_Bader_charge_e": -0.41, "electronic_energy_to_part_the_unrelaxed_fragments_kJ_per_mol": 360, "their_relaxation_afterwards_kJ_per_mol": {"the rest": -1, "the ligand": -36}}, "ceilings_on_the_rate": {"method": "A rough ceiling, as no path was searched: the equilibrium constant, times the rate at which the two products would rejoin if every collision of hard spheres 5 Å across did so, and at most kT/h. A barrier to rejoining, a change of spin or the need to line up makes the real rate lower, perhaps by powers of ten. It's the forward rate alone, in the high-pressure limit, so a small molecule at a reactor's pressure can be far slower, and a surface far faster. The rates aren't checked against measurements, and an error of 10 kJ/mol changes one 8-fold at 300 °C. The methods share their entropies, whose error can be tenfold too, and isn't in the spread.", "200 °C": {"log10_of_the_rate_per_s": {"ωB97M-V": -17.5, "PBE0-D3(BJ)": -16.6, "r²SCAN-D4": -15.0, "ωB97M(2)": -18.1, "CCSD(T)": -17.8}, "spread_across_methods_in_powers_of_ten": 3.1, "in_ωB97M-V": {"set_by": "the products' parting", "ΔH_kJ_per_mol": 318, "log10_of_the_prefactor_of_exp(−ΔH/RT)_per_s": 17.5}}, "300 °C": {"log10_of_the_rate_per_s": {"ωB97M-V": -11.4, "PBE0-D3(BJ)": -10.6, "r²SCAN-D4": -9.3, "ωB97M(2)": -11.9, "CCSD(T)": -11.6}, "spread_across_methods_in_powers_of_ten": 2.5, "in_ωB97M-V": {"set_by": "the products' parting", "ΔH_kJ_per_mol": 317, "log10_of_the_prefactor_of_exp(−ΔH/RT)_per_s": 17.5}}, "400 °C": {"log10_of_the_rate_per_s": {"ωB97M-V": -7.1, "PBE0-D3(BJ)": -6.4, "r²SCAN-D4": -5.4, "ωB97M(2)": -7.5, "CCSD(T)": -7.3}, "spread_across_methods_in_powers_of_ten": 2.1, "in_ωB97M-V": {"set_by": "the products' parting", "ΔH_kJ_per_mol": 317, "log10_of_the_prefactor_of_exp(−ΔH/RT)_per_s": 17.4}}}, "species": [{"species": "GaH2Me", "name": "dihydrido(methyl)gallium", "formula": "CH5Ga", "spin": "singlet", "starts_relaxed": {"by the learned potential": 24, "by DFT, until clearly higher": 3}, "in_PBE0-D3(BJ)": {"bonds_to_the_centre": [{"ligand": "H", "count": 2, "distances_Å": {"Ga–H": 1.56}, "bond_order": 0.94, "relaxed_force_constant_N_per_m": 221, "ligand's_intrinsic_charge_e": -0.17}, {"ligand": "Me", "count": 1, "distances_Å": {"Ga–C": 1.954}, "bond_order": 0.92, "relaxed_force_constant_N_per_m": 236, "ligand's_intrinsic_charge_e": -0.3}], "angles_degrees": {"C–Ga–H": [120, 121], "H–Ga–H": [119]}, "centre's_charge_e": {"intrinsic": 0.64, "Bader": 1.22}, "dipole_moment_D": 0.7, "highest_filled_level_eV": -8.03, "orbital_gap_eV": 6.65, "zero_point_energy_kJ_per_mol": 126.7, "entropy_at_298_K_J_per_mol_K": 279, "strongest_harmonic_infrared_bands_[cm⁻¹,km/mol]": [[578, 40], [740, 98], [776, 140], [787, 70], [1959, 419]], "atoms_Å": "Ga 0.000 0.000 0.000; H -0.813 -0.386 -1.274; H -0.731 0.032 1.377; C 1.892 0.467 -0.143; H 2.393 -0.119 -0.914; H 1.971 1.519 -0.435; H 2.420 0.346 0.803"}}, {"species": "GaH2", "name": "gallium dihydride", "formula": "H2Ga", "spin": "doublet", "⟨S²⟩_in_ωB97M-V": 0.752, "starts_relaxed": {"by the learned potential": 8, "by DFT, until clearly higher": 3}, "in_PBE0-D3(BJ)": {"bonds_to_the_centre": [{"ligand": "H", "count": 2, "distances_Å": {"Ga–H": 1.58}, "bond_order": 0.95, "relaxed_force_constant_N_per_m": 196, "ligand's_intrinsic_charge_e": -0.14}], "angles_degrees": {"H–Ga–H": [121]}, "centre's_charge_e": {"intrinsic": 0.29, "Bader": 0.75}, "centre's_intrinsic_spin_population": 0.84, "dipole_moment_D": 0.19, "highest_filled_level_eV": -5.59, "orbital_gap_eV": 3.2, "zero_point_energy_kJ_per_mol": 26.4, "entropy_at_298_K_J_per_mol_K": 225, "strongest_harmonic_infrared_bands_[cm⁻¹,km/mol]": [[737, 116], [1803, 93], [1872, 370]], "atoms_Å": "Ga 0.000 0.000 0.000; H -1.482 -0.367 0.408; H 0.833 -0.936 -0.963"}}, {"species": "Me", "name": "methyl radical", "formula": "CH3", "smiles": "[CH3]", "spin": "doublet", "⟨S²⟩_in_ωB97M-V": 0.753}], "run_times": ["search over shapes, conformers and spins, with the learned potential OrbMol-v2, 3 runs (3 to 7 atoms): 14 to 47 s each on 4 vCPUs (AMD EPYC).", "PBE0-D3(BJ) relaxations and vibrations, in the DFT code, 3 runs (3 to 7 atoms): 14 to 102 s each on 4 vCPUs (AMD EPYC, Intel Xeon).", "single points in four functionals, with PBE0's charges and bond orders, in the DFT code, 3 runs (3 to 7 atoms): 15 to 44 s each on 4 vCPUs (AMD EPYC).", "CCSD(T) in a triple-zeta basis, and MP2 in a quadruple-zeta one, in the DFT code (7 atoms): 10 s on 8 vCPUs (AMD EPYC).", "CCSD(T) in a triple-zeta basis, and MP2 in a quadruple-zeta one, in the DFT code, 2 runs (3 to 4 atoms): 4 to 11 s each on 4 vCPUs (AMD EPYC).", "PBE0-D3(BJ) single points of the two unrelaxed fragments, in the DFT code (3 atoms): 7 s on 4 vCPUs (AMD EPYC)."]}